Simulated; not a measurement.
{"formula": "PtTe", "space_group": "R-3m", "property": "one free layer's structure and bands, and the energy to peel it off the crystal", "method": {"name": "r²SCAN+rVV10", "program": "our DFT code", "known_error": "In our tests its exfoliation energies lay within the wide scatter of measurements for three crystals and 35% under the one measurement for a fourth, and of gapless layers only graphene has been compared, whose work function it put 0.3 eV too low."}, "notes": ["The layer's values leave out spin–orbit coupling.", "The shortest contact between the crystal's layers is Te–Te.", "The layer was relaxed with about 14 Å of vacuum between its images, keeping its symmetry, and wasn't tested for distortions or unstable vibrations. Its cell is converged to about 0.3% by its stress, with any steps made between relaxations in fixed cells.", "The space group and the ground state are the bulk crystal's, as are the sizes of the errors in the later notes, though their warnings about the method hold for the layer too.", "The remaining notes are on the crystal's structure and ground state.", "A crystal with this formula and space group has been made, but this one began from another, predicted structure, and needn't have the same arrangement of atoms."], "caution": "Some of these results are doubtful; see the notes after them.", "values": {"exfoliation_energy_meV_per_Å2": 29.9, "exfoliation_energy_meV_per_atom": 100, "exfoliation_energy_from_a_better_stacking_meV_per_Å2": 41.4, "layer_band_gap_eV": 0.0, "layer_states_at_fermi_level_per_eV_per_atom": 0.56, "layer_work_function_eV": 4.77, "layer_magnetic_order": "none", "layer_thickness_between_outermost_nuclei_Å": 4.04, "layer_strain_when_freed_percent": -0.2, "layer_spacing_in_the_crystal_Å": 7.26, "shortest_contact_between_layers_Å": 3.95}, "structure": {"free_layer": {"layer_group_in_its_standard_setting": "p-3m1", "cell": {"a": 3.922, "b": 3.922, "gamma": 120.0}, "columns": ["element", "x", "y", "height_Å"], "atoms": [["Pt", 0.3333, 0.6667, -0.751], ["Pt", 0.6667, 0.3333, 0.751], ["Te", 0.0, 0.0, -2.022], ["Te", 0.0, 0.0, 2.022]], "relaxed_in": "r²SCAN+rVV10"}, "bulk_crystal": {"cell": {"a": 3.93, "c": 21.781}, "sites": [["Pt", "6c", 0, 0, 0.2008], ["Te", "6c", 0, 0, 0.4075]], "relaxed_in": "r²SCAN+rVV10", "starting_structure": "a calculated one from the Alexandria database"}}, "ground_state": {"method": "r²SCAN+rVV10", "program": "our DFT code", "energy_above_hull_meV_per_atom": 41, "magnetic_order": "none"}, "repeats": [{"of": "the peeling of one layer", "report": ["VASP repeated the free layer in r²SCAN+rVV10, with its atoms where our DFT code left them, and our DFT code's figures are in brackets: it has no gap either, its highest filled level lies 4.78 eV below the vacuum's (4.77) and the exfoliation energy is 29.4 meV/Å² (29.9)."]}], "notes_on_the_results": {"notes": ["By an estimate from runs of rigid layers, the crystal would gain 11.5 meV/Å² by sliding its layers to another stacking.", "The remaining notes are on the crystal's structure and ground state.", "The crystal lies 41 meV per atom above another structure of this formula, a measured one (COD 8104022) in space group R-3m too but with its atoms arranged differently."]}, "run_times": {"this_property": ["Our DFT code, r²SCAN+rVV10 single point, 9 runs (4 atoms): from 8 s (196 k-points, cell with vacuum) to 36 s (1,764 k-points) on 4 vCPUs (AMD EPYC), summing to 3.0 min.", "Our DFT code, r²SCAN+rVV10 single point (4 atoms, 1,764 k-points): 13 s on 16 vCPUs (AMD EPYC).", "Our DFT code, r²SCAN+rVV10 relaxation in a fixed cell, 3 runs (4 atoms, 196 k-points, cell with vacuum): from 12 s (5 steps) to 18 s (4 steps) on 4 vCPUs (AMD EPYC), summing to 43 s.", "Our DFT code, r²SCAN+rVV10 single point with band energies (4 atoms, 196 k-points, bands at 115 k-points, cell with vacuum): 27 s on 4 vCPUs (AMD EPYC).", "Together these used 20 vCPU-minutes."]}}